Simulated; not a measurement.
{"formula": "C14H12InN5O8", "space_group": "Aea2", "property": "spin–orbit splittings at the band edges", "method": {"name": "r²SCAN with spin–orbit coupling", "program": "dft", "known_error": "In our tests on 11 semiconductors with no atom heavier than tellurium, r²SCAN's split-off energies were typically 5% under the measured ones (in Carrier and Wei, arXiv:cond-mat/0403409), while its gaps are usually too narrow, and its spin splittings have had only one test against measurement (Sakano et al., arXiv:1205.3005)."}, "notes": ["The bands, and so the gap, were made self-consistent with spin–orbit coupling, with no atom moved.", "Coordinates of k are in the reciprocal axes of the conventional cell.", "The remaining notes are on the crystal's structure and ground state.", "The gap in r²SCAN+rVV10 is typically 20 to 30% too narrow, by our tests."], "caution": "The crystal's structure or ground state is in some doubt; see the notes after the results.", "structure": {"cell": {"a": 10.732, "b": 12.05, "c": 12.915}, "sites": [["In", "4a", 0, 0, -0.0035], ["C", "8b", 0.0238, 0.1717, 0.1739], ["C", "8b", 0.0513, 0.2217, 0.2681], ["C", "8b", 0.0792, 0.2881, 0.603], ["C", "8b", 0.097, 0.4433, 0.0382], ["C", "8b", 0.15, 0.1788, 0.3237], ["C", "8b", 0.1781, 0.0352, 0.8361], ["C", "8b", 0.2121, 0.0873, 0.2821], ["O", "8b", 0.1057, 0.3489, 0.525], ["O", "8b", 0.1294, 0.1987, 0.6243], ["O", "8b", 0.1275, 0.4515, 0.3015], ["O", "8b", 0.145, 0.0864, 0.9191], ["N", "4a", 0, 0, 0.6007], ["N", "8b", 0.0875, 0.0837, 0.1406], ["N", "8b", 0.1795, 0.0395, 0.1931], ["H", "8b", -0.0019, 0.2918, 0.2956], ["H", "8b", 0.0432, 0.0579, 0.6466], ["H", "8b", 0.0516, 0.3871, 0.984], ["H", "8b", 0.1506, 0.0064, 0.4977], ["H", "8b", 0.1586, 0.3984, 0.0902], ["H", "8b", 0.1784, 0.2142, 0.3972]], "relaxed_in": "r²SCAN+rVV10", "starting_structure": "a measured one from the Crystallography Open Database"}, "values": {"r²SCAN_gap_without_the_coupling_eV": 3.09, "r²SCAN_gap_with_the_coupling_eV": 3.09, "valence_top_at": "zone-boundary point k = (0, 0, 1)", "conduction_bottom_at": "Γ", "valence_spin_splitting_meV": 0, "valence_spin_splitting_coefficient_α_eV_Å": "under 0.05", "conduction_spin_splitting_meV": 0, "conduction_spin_splitting_coefficient_α_eV_Å": "under 0.05"}, "ground_state": {"method": "r²SCAN+rVV10", "program": "dft", "energy_above_hull_meV_per_atom": 241, "magnetic_order": "none"}, "notes_on_the_results": {"notes": ["Without the coupling, neither edge is a threefold level that lies clear of the other bands, so no split-off energy is given.", "Spins at the valence edge: the band's two branches lie within 1 meV of each other. Near the zone-boundary point k = (0, 0, 1) they have no splitting that is linear in k, or one with a coefficient under 0.05 eV Å. The fit gives about 0.005, which is too small to be resolved here.", "Spins at the conduction edge: the band's two branches lie within 1 meV of each other. Near Γ they have no splitting that is linear in k, or one with a coefficient under 0.05 eV Å.", "The remaining notes are on the crystal's structure and ground state.", "The crystal's relaxation moved far from the starting structure.", "Its cell's a ends 17% shorter than in the measured structure from which it began. The calculation leaves out thermal and zero-point expansion."]}, "run_times": {"this_property": ["r²SCAN single point, 2 runs (80 atoms): 10 s (16 k-points) and 20 s (54 k-points) on 16 vCPUs (AMD EPYC).", "r²SCAN single point with band energies, 2 runs (80 atoms, 16 k-points): 14 s (bands at 8 k-points) and 28 s (bands at 40 k-points) on 16 vCPUs (AMD EPYC).", "r²SCAN+SOC single point with band energies (80 atoms, 16 k-points, with a search for the band edges over many further k-points): 4.1 min on 16 vCPUs (AMD EPYC).", "Together these used 85 vCPU-minutes."]}}